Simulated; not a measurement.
{"formula": "CaLaGaO4", "space_group": "Pnma", "property": "effective masses", "method": {"name": "r²SCAN without spin–orbit coupling or phonons, as the bare bands' conductivity masses, averaged over each edge's carriers at 300 K", "program": "The DFT code and BoltzTraP2 26.3.1"}, "notes": ["A carrier's mass is the harmonic mean over directions.", "The distance to the next band is the least at one k-point, among the states within 0.1 eV of the edge.", "Coordinates of k are in the reciprocal axes of the conventional cell.", "The remaining notes are on the crystal's structure and ground state.", "A measured crystal that otherwise matches it is reported with a distortion to a lower symmetry, which the calculated one lacks.", "The gap in r²SCAN is typically 20 to 30% too narrow, by our tests."], "caution": "Some of these results are doubtful; see the notes after them.", "values": {"electron_mass_mₑ": 0.5, "electron_masses_by_direction_mₑ": {"along a": 0.48, "along c": 0.49, "along b": 0.52}, "electron_density_of_states_mass_mₑ": 0.49, "effective_density_of_conduction_states_at_300_K_per_cm3": 8.5e+18, "conduction_bottom_at": "Γ", "distance_to_the_next_conduction_band_eV": 0.96, "hole_mass_mₑ": 4.2, "hole_masses_by_direction_mₑ": {"along b": 2.0, "along c": 7.6, "along a": 11}, "hole_density_of_states_mass_mₑ": 6.4, "effective_density_of_valence_states_at_300_K_per_cm3": 4e+20, "valence_top_at": "zone-boundary point k = (0.5, 0, 0.5)", "distance_to_the_next_valence_band_eV": 0.0}, "structure": {"cell": {"a": 11.805, "b": 6.864, "c": 5.343}, "sites": [["Ca", "4a", 0, 0, 0], ["La", "4c", 0.2201, 0.25, 0.4874], ["Ga", "4c", 0.4107, 0.25, 0.9315], ["O", "4c", 0.0521, 0.25, 0.7263], ["O", "4c", 0.4098, 0.25, 0.271], ["O", "8d", 0.1611, 0.54, 0.2704]], "relaxed_in": "r²SCAN", "starting_structure": "a measured one from the Crystallography Open Database"}, "ground_state": {"method": "r²SCAN", "program": "dft", "energy_above_hull_meV_per_atom": 0, "magnetic_order": "none"}, "notes_on_the_results": {"notes": ["Two bands meet at the valence top.", "The remaining notes are on the crystal's structure and ground state.", "The crystal's relaxation began in space group Pna2_1 with 28 atoms in the primitive cell, and ended within 0.03 Å of the higher symmetry of space group Pnma.", "Learned potentials relaxed some other structures of this formula and put them higher, and DFT didn't calculate them, so one may still be lower."], "on_the_method": {"known_error": "We have no test on bands as narrow as its holes', whose masses depend strongly on the functional, and whose real carriers often hop as small polarons, while in our tests the electrons' masses of 12 semiconductors were 8% off HSE06's."}}, "run_times": {"this_property": ["r²SCAN single point with band energies, 5 runs (28 atoms, 24 k-points): from 9 s (bands at 30 k-points) to 48 s (bands at 320 k-points) on 16 vCPUs (AMD EPYC), summing to 3.0 min.", "BoltzTraP2, band interpolation and Boltzmann transport (28 atoms, 13 bands, 422 irreducible k-points): 5 s on 4 vCPUs (AMD EPYC).", "Together these used 49 vCPU-minutes."]}}